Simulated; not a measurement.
{"formula": "GeSi3O8", "space_group": "P3_221", "property": "point defect", "of": {"defect": "N on O's site", "site": ["O", "6c", 0.0582, 0.8527, 0.5585]}, "method": {"name": "r²SCAN supercell at one k-point, searched from several starting structures in PBEsol, corrected for its size, and set against HSE06's band edges", "program": "VASP 6.6.1, with our DFT code for the band edges and the permittivity, and pydefect 0.10.1 for the correction", "known_error": "Twenty-four acceptors' levels were 0.26 eV from measured ones on average, and mostly too deep; formation energies were 0.5 eV off for Schottky and Frenkel pairs, nearly all in halides, and a like calculation of neutral oxygen vacancies was 0.8 eV off."}, "notes": ["The remaining notes are on the crystal's structure and ground state.", "The gap in r²SCAN is typically 20 to 30% too narrow, by our tests."], "caution": "Some of these results are doubtful; see the notes after them.", "structure": {"cell": {"a": 9.877, "c": 5.465}, "sites": [["Ge", "3a", 0.2359, 0, "2/3"], ["Si", "3a", 0.7296, 0, "2/3"], ["Si", "6c", 0.232, 0.5026, 0.6811], ["O", "6c", 0.0582, 0.8527, 0.5585], ["O", "6c", 0.0658, 0.3701, 0.5717], ["O", "6c", 0.1408, 0.7072, 0.2306], ["O", "6c", 0.2095, 0.6407, 0.7957]], "relaxed_in": "r²SCAN", "starting_structure": "an ordered model of a disordered alloy, made by putting other elements into a structure from the Materials Project or the Crystallography Open Database and relaxing it with the learned potential PET-OMat"}, "values": {"host_band_gap_eV": 6.97, "stable_charges": [0, -1], "further_charges_may_be_stable": true, "transition_levels": [{"charges": "0/-1", "above_valence_band_eV": 3.62, "below_conduction_band_eV": 3.35}], "formation_energy_with_fermi_level_at_valence_band_top_eV": {"0": 3.12, "-1": 6.74}, "formation_energy_with_fermi_level_in_mid_gap_eV": 3.12, "growth_for_these_energies": {"favours_the_defect": "most", "chemical_potentials_from_elements_at_0_K_eV": {"N": -1.03, "O": -2.73}, "in_equilibrium_with": ["the phases into which the crystal would decompose, in its place", "elemental Ge", "N₂ gas at 1000 K and 1 bar", "solid SiO₂ from the Materials Project"]}, "unpaired_electrons": {"0": 1, "-1": 0}, "capture_of_a_carrier": {"charge_before": -1, "captures": "hole", "zero_phonon_line_eV": 3.62, "relaxation_energy_eV": 1.22, "mean_phonon_energy_meV": 87, "huang_rhys_factor": 14.1, "classical_barrier_to_nonradiative_capture_eV": 1.18, "emission_peak_if_radiative_eV": 2.4, "emission_width_at_300_K_eV": 0.79}}, "ground_state": {"method": "r²SCAN", "program": "our DFT code", "energy_above_hull_meV_per_atom": 22, "magnetic_order": "none"}, "notes_on_the_results": {"notes": ["Charges from +1 to −1 were calculated, in a supercell of 72 atoms whose images lie 9.9 Å apart. There, at one mean-value k-point, away from Γ, VASP relaxed nine defect structures with PBEsol, and then, with r²SCAN, the best at each charge that the defect held. A relaxation stops, often at its first step in the second functional, once it is predicted to gain under 4 meV more in the first or 8 meV in the second, and that gain is counted. One that runs out of steps may have up to 50 meV left. The size correction (after Kumagai and Oba) uses a static permittivity of 4.7 to 5.0 by axis. Of three sites it is on the one that is lowest at a charge of −1, by 0.41 and 0.48 eV in PBEsol. Its other charges were started only there, and on another site its levels may differ. Of the four sites that O has, only three were calculated.", "Aligned by the mean electrostatic potential, HSE06's valence-band top lies 0.87 eV below r²SCAN's, and its conduction-band bottom 0.35 eV above r²SCAN's, whose gap is 5.75 eV with the supercell's settings. Unless it is said below, a deep level stays put while those edges move, so its depth changes by that edge's shift.", "At a charge of −1, it has 1 Si at 1.63 Å and 1 Ge at 1.73 Å, where O had 1 Si at 1.62 Å and 1 Ge at 1.73 Å, and lies 0.3 Å off the site. At a charge of 0, with one unpaired electron and 82% of the atoms' spin on one N, it has 1 Si at 1.71 Å and 1 Ge at 1.81 Å, where O had 1 Si at 1.62 Å and 1 Ge at 1.73 Å. At a charge of +1, it has 1 Si at 1.74 Å and 1 Ge at 1.86 Å, where O had 1 Si at 1.62 Å and 1 Ge at 1.73 Å.", "These energies put the crystal 22 meV per atom above its competing phases of other formulas, which is within the functional's error, so it is taken as level with them, which narrows the chemical potentials' range or fixes them.", "At a charge of −1 the defect can capture a hole from the valence-band top, which frees 3.62 eV. The atoms then move, by 2.2 amu^½ Å in mass-weighted distance, and give 1.22 eV to phonons, so the emission peaks at 2.40 eV. Of that relaxation, 0.37 eV is the correction for the cell's size, mostly for the ions' polarisation beyond it. The motion and its forces are only those within the cell. By the forces that set off that motion, the phonons' mean energy is 87 meV, and so the Huang–Rhys factor is 14. That makes the band 0.77 eV wide at half its height in the cold, and 0.79 eV at 300 K. The two states' parabolas cross 1.2 eV up, which is the classical barrier to capture without light. Any error in HSE06's gap passes into these energies. Stiff modes rule the phonons' mean energy, so the Huang–Rhys factor is a lower bound. The hole is taken from its band's edge, though by this method it first traps itself in this crystal, by 0.75 eV, which would lower the zero-phonon line by as much. In our tests in GaN, this method's emission peaks were 0.15 to 0.9 eV too low.", "At a charge of +1, but for the move of the valence-band top to HSE06's, holes are bound hardly more deeply than in the perfect crystal, if at all, and may lie on the host. So that charge isn't counted. Whether a charge more positive than 0 is stable isn't known, since that turns on an energy that this method can't give.", "These numbers aren't settled, and are only for information. With the Fermi level at the valence-band top, the formation energy came out at 2.96 eV at a charge of +1. Counted from the valence-band top, the runs put the level (+1/0) at 0.16 eV.", "N₂ and O₂ are taken as no richer than at 1000 K and 1 bar, and all else is at 0 K. With the Fermi level less than 0.23 eV below the conduction-band bottom its energy is below zero, so it would form until it had pushed the Fermi level back.", "Only the nearest neighbours are listed, so longer bonds may be left out. HSE06 often makes so wide a gap too narrow, by a few tenths of an eV or, in the widest, by over 2 eV, so levels may lie further from one edge or both than is given, and one just inside the true gap may be missed. The edges' error also passes into the formation energies of charged states, and of those with a shallow or localised carrier."]}, "run_times": {"this_property": ["Our DFT code, r²SCAN single point (36 atoms, 36 k-points): 25 s on 4 vCPUs (AMD EPYC).", "Our DFT code, HSE06 single point with band energies (36 atoms, 16 k-points, bands at 1 k-point): 73 s on 16 vCPUs (AMD EPYC).", "Our DFT code, r²SCAN single point with band energies (36 atoms, 45 k-points, bands at 4 k-points): 38 s on 4 vCPUs (AMD EPYC).", "Our DFT code, r²SCAN DFPT Γ-point phonons, permittivity and Born charges with their ground state (36 atoms, 36 k-points, 36-point k-mesh for the density and further k-points of its own for the field's response): 1.9 min on 16 vCPUs (AMD EPYC).", "pydefect, finite-size charge corrections, 9 runs: 3 s each on 4 vCPUs (AMD EPYC), summing to 27 s.", "Its runs, timed or not, include those on the perfect crystal, and any on an element, but not those behind its hull of competing phases."]}}